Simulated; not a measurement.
{"formula": "Tl2InVF6", "space_group": "P-1", "property": "magnetocrystalline anisotropy and orbital moments", "method": {"name": "r²SCAN with spin–orbit coupling, in the projected form, by second variation", "program": "dft", "known_error": "Our tests hardly cover such a crystal, and so don't give its error. r²SCAN has no unique form for spins that can tilt. On 60 random magnets with small cells, in the DFT code but with older PAW data and coarser k-meshes, the spin–orbit part in its multicollinear form, which we trust less, differed from the projected form's by a median of 21%, and had the other sign for 6. In the projected form, second variation came within 10% of self-consistent runs for 56 of the 58 of those that had both."}, "notes": ["These values belong to the calculated collinear order, which may well not be the real one, and another order would have others.", "With so heavy an element, second variation can be a third off a self-consistent result.", "The anisotropy is for 0 K, and includes the dipolar energy. We haven't tested the orbital moments against measurements.", "The remaining notes are on the crystal's structure and ground state.", "In our tests on five chlorides and bromides, the gap in r²SCAN with a U was up to 1.5 eV too narrow. We have tested no fluoride, whose gap may be several eV too narrow.", "r²SCAN+U can choose the wrong magnetic order, or give one to a crystal that really has none."], "caution": "Some of these results are doubtful; see the notes after them.", "values": {"anisotropy_constant_MJ_per_m3": 0.0099, "anisotropy_energy_meV_per_magnetic_atom": 0.011, "easy_axis": "[0.32 −0.45 1]", "hard_axis": "[1 0.51 −0.59]", "direction_is_clear_of_the_known_error": false, "spin_magnetisation_T": 0.13, "orbital_moments_μB": {"spins along [0.32 −0.45 1]": {"V": -0.041}, "spins along [−0.75 1 0.24]": {"V": -0.038}}}, "structure": {"cell": {"a": 6.025, "b": 6.056, "c": 6.508, "alpha": 64.27, "beta": 63.91, "gamma": 60.8}, "sites": [["Tl", "2i", 0.2483, 0.249, 0.269], ["In", "1a", 0, 0, 0], ["V", "1h", 0.5, 0.5, 0.5], ["F", "2i", 0.2284, 0.3325, 0.6502], ["F", "2i", 0.2487, 0.7911, 0.6341], ["F", "2i", 0.3722, 0.6815, 0.2247]], "relaxed_in": "r²SCAN+U (U = 1 eV on V)", "starting_structure": "a calculated one from the Alexandria database"}, "ground_state": {"method": "r²SCAN+U", "program": "dft", "energy_above_hull_meV_per_atom": 46, "magnetic_order": "ferromagnetic", "kind_of_order_is_decided_in_this_method": false}, "notes_on_the_results": {"notes": ["These values may be far off, even in sign, since it is an insulator whose V has 2 of one spin's d orbitals, and none of the other's, over 80% full.", "Spin–orbit coupling is added to the collinear state by second variation. In r²SCAN the spin moments within atomic spheres are V 1.52 μB. This calculation leaves out the U, so its moments and gap differ from the ground state's. Without spin–orbit coupling, and on a rough k-mesh, the gap is about 1.1 eV.", "The easiest direction comes out as [0.32 −0.45 1]. Spins along [−0.75 1 0.24] cost 0.0110 meV per magnetic atom more, and along [1 0.51 −0.59], the hardest, 0.1498. The barrier between the first two is K = 0.0099 MJ/m³, to within about 0.0001 from the k-points and their smearing. K is less than semilocal functionals usually miss by in an insulator, so which direction is easier isn't settled.", "In meV per magnetic atom, the energy along [−0.75 1 0.24] less that along [0.32 −0.45 1] is made of +0.0114 from spin–orbit coupling in second variation and −0.0004 from the dipolar fields between the atoms (without a sample's shape). Half the change in each element's spin–orbit energy is Tl +0.0010, In +0.0001, V +0.0084, F +0.0017. That splits what two elements cause together equally between them, and would add up to the first part if second order were exact.", "Orbital moments are means over a site's atoms, projected on orthogonalised (Löwdin) atomic orbitals, in second variation, and positive where parallel to the atom's spin.", "The anisotropy field 2|K|/M would be 0.190 T and the hardness 0.85, but no field, magnetic hardness or energy product is given as a value, since K's sign isn't settled.", "The dipolar part is summed over the spin density of the run without spin–orbit coupling. It leaves out each atom's field on itself, taking an atom to be all the points that lie nearest to it. With touching spheres as the atoms, it would be −0.0008 meV per magnetic atom, in place of −0.0004.", "In its projected form, r²SCAN sees the spin density only along the direction that is being tested, so a tilt of the spins away from that direction has no exchange field.", "The finest k-mesh has 480 points, with a smearing of 0.05 eV. The directions are compared by their free energies at that smearing. The PAW data and the cutoff, of 627 eV, are the defaults of the DFT code.", "The remaining notes are on the crystal's structure and ground state.", "The magnetic order is undecided, since the lowest states are too close to rank with confidence.", "The gap depends on the order: in r²SCAN+U and on the same k-points, another state, with opposed spins and no net moment, has a gap that is 0.06 eV wider."]}, "run_times": {"this_property": ["r²SCAN single point (10 atoms, 60 k-points, spin-polarised): 56 s on 4 vCPUs (Intel Xeon).", "NumPy and SciPy, dipolar sum over the spin density: 12 s on 4 vCPUs (Intel Xeon).", "r²SCAN single point with force-theorem magnetic anisotropy, continued from the converged state (10 atoms, 60 k-points, 480-point k-mesh for the non-self-consistent bands, spin-polarised): 7.9 min on 4 vCPUs (Intel Xeon).", "Together these used 36 vCPU-minutes."]}}